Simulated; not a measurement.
{"material": "amorphous Al₅₅Hf₄₀Sr₅ oxide", "family": "amorphous high-κ oxides", "design": {"base": "Al", "second": "Hf", "second_percent": 40, "third": "Sr", "third_percent": 5, "fourth": null, "fourth_percent": 0, "nitrogen": 0}, "nominal_atomic_percent": {"Al": 20.56, "Hf": 14.95, "O": 62.62, "Sr": 1.87}, "method": "One cell of this glass, which learned potentials quenched from the melt and DFT then relaxed. One cell's values scatter about the glass's. Springs kept the hot anions from pairing. So fast a quench leaves more disorder than a real glass has, and the composition may really crystallise or unmix. VASP then calculated the cells in r²SCAN+rVV10 at one k-point, without spin. A cell counts as relaxed if no force is over 0.15 eV/Å. A learned potential proposes how the ions follow a strain or a field, and directions in which it slides are pinned. That can leave one cell's modulus a fifth too high. The moduli are Voigt's averages, an upper bound. Neighbours are counted within 1.32 times the cation's usual distance to its three nearest anions, and their means are over the cations. The mean bond length averages each kind of bond's median. The formation energy is from the elements' crystals and molecules, whose runs had their own cutoff and k-meshes, with no correction. The electrons' responses are plain r²SCAN's. The spectrum is of independent electrons on a finer mesh, with the empty bands raised by HSE06's shift. Tauc's line is fitted where α is 30,000 to 200,000 per cm, and no gap is given where it ends well below the cells' lowest transitions. The index is at 633 nm, from ε∞ in a finite field, with that spectrum's dispersion.", "check_against_measurements": {"summary": "Against measurements on dense films and bulk glasses of oxides and oxynitrides, this method's mean error, and its root-mean-square error in a change, were: density 1% low and 5% (45 cases); Young's modulus 18% low and 21% (29 cases); index 1% high and 3% (34 cases); dielectric constant κ 3% low and 37% (76 cases); Tauc gap 13% low and 23% (31 cases, and 1 with no value). Over amorphous materials of all sorts, they were 1% high and 2% for 50 bond lengths, and 1% high and 13% for 53 coordination numbers. No formation energy or thermal conductivity was compared.", "properties": {"density": {"bar": "met", "least_change_taken_as_resolved": "12%"}, "Young's modulus": {"bar": "missed, with an error in a change of 21% (23% among films), against a bar of 11% and 64% for predicting no change", "least_change_taken_as_resolved": "26%"}, "refractive index": {"bar": "missed, with an error in a change of 4.1% among films, against a bar of 3.5% and 19% for predicting no change", "least_change_taken_as_resolved": "7%"}, "dielectric constant κ": {"bar": "missed, with an error in a change of 37% (45% among films), against a bar of 15% and 90% for predicting no change", "least_change_taken_as_resolved": "57%"}, "Tauc gap": {"bar": "missed, with an error in a change of 23%, against a bar of 9% and 39% for predicting no change", "least_change_taken_as_resolved": "26%"}, "mean bond length": {"bar": "missed, with an error in a change of 2.7% among films, against a bar of 2% and 22% for predicting no change", "least_change_taken_as_resolved": "4%"}, "mean coordination number": {"bar": "missed, with an error in a change of 13% (15% among films), against a bar of 10% and 69% for predicting no change", "least_change_taken_as_resolved": "17%"}}}, "atoms_in_the_cell": {"Al": 22, "Hf": 15, "O": 65, "Sr": 2}, "density_g_per_cm3": 5.996, "youngs_modulus_gpa": 125.116, "mean_coordination": 5.205, "mean_bond_length_angstrom": 1.973, "formation_energy_ev_per_atom": -3.435, "static_dielectric_constant": 12.452, "refractive_index": 1.853, "tauc_gap_ev": 5.837, "bulk_modulus_gpa": 108.921, "shear_modulus_gpa": 47.807, "electronic_dielectric_constant": 3.358, "hse06_gap_between_levels_at_gamma_ev": 5.282, "failures": [], "structure_from_the_learned_potential": {"cubic_cell_side_angstrom": 10.789, "positions_angstrom": {"Al": [[1.734, 9.532, 0.574], [10.358, 0.006, 10.414], [2.98, 1.583, 4.751], [9.33, 2.884, 9.779], [6.132, 3.258, 0.13], [6.515, 8.837, 2.787], [5.413, 1.023, 8.763], [8.901, 10.558, 2.908], [0.185, 8.807, 3.517], [1.833, 6.867, 10.129], [2.352, 1.163, 9.576], [8.416, 10.706, 7.863], [3.711, 6.04, 7.552], [6.918, 5.198, 4.909], [10.616, 1.823, 4.435], [6.705, 1.978, 3.765], [10.761, 5.1, 8.161], [4.293, 1.164, 2.034], [1.98, 6.602, 2.557], [2.716, 3.989, 8.735], [4.299, 7.322, 4.848], [7.998, 2.44, 6.425]], "Hf": [[9.076, 3.166, 1.885], [3.568, 9.965, 7.407], [7.374, 0.462, 0.415], [4.539, 4.241, 3.161], [9.119, 6.772, 2.522], [5.895, 10.428, 5.29], [9.19, 6.866, 5.97], [0.312, 9.312, 6.472], [6.856, 6.236, 0.497], [4.78, 9.223, 10.623], [3.038, 9.694, 3.472], [9.489, 7.952, 9.638], [6.022, 4.347, 8.084], [6.399, 8.013, 7.677], [0.236, 1.972, 7.397]], "O": [[2.743, 8.412, 10.455], [5.358, 6.236, 8.021], [5.35, 5.926, 4.429], [7.489, 7.548, 9.28], [7.236, 6.697, 6.343], [1.367, 0.395, 0.019], [5.17, 0.57, 7.108], [9.675, 2.498, 5.843], [1.903, 8.916, 7.526], [9.747, 8.136, 7.572], [6.87, 4.741, 9.828], [3.764, 3.141, 4.705], [9.34, 0.287, 1.079], [7.981, 1.51, 2.647], [1.322, 1.942, 5.427], [6.465, 9.7, 1.257], [3.845, 0.253, 9.354], [3.171, 6.514, 6.02], [3.6, 10.744, 5.35], [8.899, 6.964, 0.495], [3.111, 7.592, 3.495], [1.235, 3.833, 7.794], [7.306, 9.703, 6.885], [2.72, 5.789, 9.007], [7.894, 2.534, 0.034], [1.432, 9.174, 2.241], [7.44, 9.908, 3.852], [2.685, 5.067, 3.102], [7.134, 1.376, 5.341], [10.245, 0.225, 3.902], [8.53, 5.824, 4.336], [6.324, 10.603, 9.643], [7.1, 7.242, 2.412], [3.763, 10.256, 1.377], [1.9, 0.927, 7.864], [1.428, 9.368, 4.75], [0.204, 6.455, 9.317], [10.287, 3.401, 0.373], [10.621, 5.678, 6.528], [10.591, 3.059, 3.182], [4.01, 4.194, 7.568], [5.505, 2.711, 9.253], [9.512, 3.9, 8.401], [4.713, 8.757, 8.613], [5.73, 4.606, 1.27], [6.546, 3.714, 3.828], [10.348, 1.497, 9.309], [8.386, 4.954, 1.822], [5.735, 1.604, 0.898], [0.158, 9.049, 10.536], [8.885, 10.094, 9.489], [2.705, 0.922, 3.13], [9.442, 8.835, 2.556], [5.321, 0.93, 3.543], [4.898, 8.622, 6.158], [7.873, 1.609, 7.972], [1.74, 6.147, 0.895], [10.048, 0.115, 7.041], [0.325, 6.893, 3.195], [7.13, 4.021, 6.422], [9.965, 8.378, 5.028], [2.611, 2.832, 9.974], [3.872, 2.866, 1.921], [5.31, 7.419, 0.32], [5.06, 8.992, 3.786]], "Sr": [[1.675, 3.547, 1.377], [1.714, 4.629, 5.257]]}}, "structure_relaxed_by_dft": {"cubic_cell_side_angstrom": 10.75, "positions_angstrom": {"Al": [[1.766, 9.527, 0.598], [10.34, 0.022, 10.391], [2.982, 1.586, 4.739], [9.272, 2.867, 9.713], [6.1, 3.226, 0.121], [6.494, 8.788, 2.786], [5.373, 1.014, 8.742], [8.86, 10.521, 2.904], [0.162, 8.815, 3.522], [1.817, 6.86, 10.086], [2.337, 1.164, 9.539], [8.389, 10.678, 7.847], [3.708, 6.042, 7.531], [6.892, 5.184, 4.883], [10.601, 1.8, 4.407], [6.666, 1.967, 3.751], [10.731, 5.082, 8.123], [4.268, 1.157, 2.017], [1.964, 6.588, 2.544], [2.718, 3.986, 8.698], [4.292, 7.306, 4.821], [7.979, 2.446, 6.397]], "Hf": [[9.037, 3.127, 1.855], [3.528, 9.935, 7.385], [7.362, 0.427, 0.394], [4.528, 4.244, 3.128], [9.104, 6.734, 2.512], [5.879, 10.392, 5.283], [9.147, 6.842, 5.948], [0.304, 9.264, 6.469], [6.853, 6.206, 0.487], [4.763, 9.163, 10.591], [3.022, 9.665, 3.474], [9.46, 7.935, 9.622], [6.01, 4.329, 8.05], [6.372, 7.995, 7.663], [0.233, 1.979, 7.36]], "O": [[2.737, 8.389, 10.423], [5.355, 6.216, 8.015], [5.335, 5.91, 4.392], [7.447, 7.548, 9.291], [7.192, 6.678, 6.312], [1.368, 0.419, 0.039], [5.142, 0.56, 7.09], [9.647, 2.483, 5.799], [1.883, 8.851, 7.539], [9.673, 8.112, 7.555], [6.886, 4.707, 9.783], [3.766, 3.139, 4.681], [9.328, 0.313, 1.09], [7.947, 1.485, 2.648], [1.327, 1.937, 5.414], [6.433, 9.654, 1.258], [3.822, 0.241, 9.335], [3.168, 6.5, 5.991], [3.576, 10.706, 5.338], [8.9, 6.912, 0.492], [3.106, 7.571, 3.465], [1.241, 3.823, 7.757], [7.288, 9.677, 6.868], [2.71, 5.78, 8.977], [7.857, 2.495, 0.024], [1.409, 9.152, 2.25], [7.414, 9.864, 3.853], [2.674, 5.055, 3.076], [7.098, 1.381, 5.333], [10.222, 0.19, 3.901], [8.505, 5.792, 4.316], [6.302, 10.548, 9.585], [7.086, 7.203, 2.401], [3.712, 10.208, 1.367], [1.897, 0.905, 7.826], [1.428, 9.328, 4.76], [0.195, 6.438, 9.272], [10.236, 3.402, 0.337], [10.595, 5.671, 6.498], [10.558, 3.023, 3.147], [4.005, 4.192, 7.531], [5.468, 2.701, 9.215], [9.491, 3.865, 8.324], [4.679, 8.713, 8.587], [5.7, 4.581, 1.248], [6.524, 3.7, 3.803], [10.327, 1.491, 9.271], [8.351, 4.918, 1.812], [5.709, 1.57, 0.88], [0.176, 9.032, 10.5], [8.841, 10.081, 9.488], [2.682, 0.93, 3.121], [9.393, 8.803, 2.538], [5.291, 0.913, 3.526], [4.883, 8.589, 6.144], [7.874, 1.63, 7.952], [1.705, 6.136, 0.888], [10.013, 0.111, 7.026], [0.327, 6.871, 3.212], [7.114, 4.019, 6.385], [9.913, 8.357, 5.015], [2.6, 2.828, 9.931], [3.858, 2.857, 1.899], [5.275, 7.364, 0.337], [5.042, 8.951, 3.782]], "Sr": [[1.661, 3.531, 1.362], [1.712, 4.63, 5.225]]}}, "run_times": ["melt and quench on the learned potential PET-MAD-S 1.6 (with VASP's single points, to correct its pressure), 6 runs (99 to 104 atoms): 2,750 to 7,902 s each on 4 vCPUs (AMD EPYC, Intel Xeon).", "r²SCAN+rVV10 relaxation in VASP, 6 runs (99 to 104 atoms): 269 to 944 s each on 16 vCPUs (AMD EPYC, Intel Xeon).", "r²SCAN response to a field in VASP, 4 runs (99 to 104 atoms): 1,015 to 1,856 s each on 16 vCPUs (AMD EPYC, Intel Xeon).", "r²SCAN+rVV10 force constants in VASP, 4 runs (99 to 104 atoms): 782 to 1,165 s each on 16 vCPUs (AMD EPYC).", "r²SCAN+rVV10 elastic constants in VASP, 6 runs (99 to 104 atoms): 1,136 to 4,214 s each on 16 vCPUs (AMD EPYC, Intel Xeon).", "HSE06 levels in VASP, 4 runs (99 to 104 atoms): 150 to 275 s each on 16 vCPUs (AMD EPYC).", "r²SCAN optical spectrum in VASP, 4 runs (99 to 104 atoms): 363 to 706 s each on 16 vCPUs (AMD EPYC, Intel Xeon)."]}